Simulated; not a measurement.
{"formula": "AcCuPuO6", "space_group": "C2", "property": "band gap", "method": {"name": "HSE06, without phonons or spin–orbit coupling", "program": "dft", "known_error": "We have no test on such magnets, and in our tests on four magnetic dioxides of actinides HSE06 missed the measured gap by 0.3 eV on average."}, "notes": ["Whether the gap is direct is judged in the zone of the magnetic cell, which is twice as large as the crystal's primitive cell and folds its bands.", "Excitations within a partly filled d shell can absorb light far below this gap.", "Spin–orbit coupling, which is left out, splits a partly filled f shell, and may change this gap markedly.", "The remaining notes are on the crystal's structure and ground state.", "A partly filled 5f shell has several states in r²SCAN, and a calculation can end in one that is up to 0.1 eV per atom above the lowest, with another gap and another ranking of the magnetic orders.", "r²SCAN puts the filled 5f levels of plutonium too high and the empty ones too low, so the real gap may be much wider than r²SCAN's, as it was by 1.5 to 2 eV in our tests of three dioxides.", "r²SCAN can choose the wrong magnetic order, or give one to a crystal that really has none."], "caution": "The crystal's structure or ground state is in some doubt; see the notes after the results.", "values": {"band_gap_eV": 2.55, "gap_type": "direct", "least_direct_gap_eV": 2.55, "band_gap_with_spin_orbit_eV": null}, "structure": {"cell": {"a": 5.645, "b": 8.812, "c": 5.432, "beta": 94.01}, "sites": [["Cu", "2a", 0, 0, 0], ["Ac", "2b", 0, 0.303, 0.5], ["Pu", "2a", 0, 0.6622, 0], ["O", "4c", 0.128, 0.8326, 0.2135], ["O", "4c", 0.1463, 0.5177, 0.2329], ["O", "4c", 0.1879, 0.1512, 0.184]], "relaxed_in": "r²SCAN", "starting_structure": "a calculated one from the Alexandria database"}, "ground_state": {"method": "r²SCAN", "program": "dft", "energy_above_hull_meV_per_atom": 58, "band_gap_eV": 0.99, "band_gap_with_spin_orbit_eV": 0.82, "magnetic_order": "antiferromagnetic"}, "notes_on_the_results": {"notes": ["HSE06 with spin–orbit coupling isn't set up here for magnets. The change that the coupling makes in r²SCAN would leave a gap of 2.38 eV, but what it does to this partly filled shell there needn't hold in HSE06.", "The remaining notes are on the crystal's structure and ground state.", "The ground state's moments on plutonium are the spins alone, without the orbital moments that spin–orbit coupling brings. The real moments on plutonium, and their order, may be quite different, or they may vanish."]}, "run_times": {"this_property": ["HSE06 single point with band energies, 2 runs (18 atoms, 30 k-points, bands at 5 k-points, spin-polarised): 38 to 41 min each on 32 vCPUs (Intel Xeon).", "PBEsol+U single point, 2 runs (18 atoms, 12 k-points, spin-polarised): 33 to 43 s each on 4 vCPUs (Intel Xeon).", "PBEsol+U search for the lowest filling of the orbitals (18 atoms, 12 k-points, spin-polarised, light settings): 82 s on 4 vCPUs (Intel Xeon).", "Together these used 42 vCPU-hours."]}}